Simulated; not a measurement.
{"formula": "MoRh2", "space_group": "Pnma", "property": "plasma frequency and Fermi velocity", "method": {"name": "r²SCAN", "program": "The DFT code and BoltzTraP2 26.3.1", "known_error": "In our tests on 28 metals, its plasma frequencies missed the measured ones by 13% in the median and were mostly too high, most of all in the magnets Fe and FeSn, at 1.7 and 2.6 times the measured."}, "notes": ["BoltzTraP2 interpolated the bands from 539 irreducible k-points. The sums over the Fermi surface are at 300 K, without spin–orbit coupling. The plasma frequency is Drude's, unscreened. All electrons are taken to have one mean free path λ, which isn't calculated. Correlations that make electrons heavier are left out."], "values": {"plasma_frequency_eV": 3.83, "rms_fermi_velocity_1e5_m_per_s": 3.43, "resistivity_times_mean_free_path_1e-16_ohm_m2": 13.4, "lowest_plasma_frequency_eV": 3.36, "highest_plasma_frequency_eV": 4.51, "resistivity_times_mean_free_path_along_best_axis_1e-16_ohm_m2": 10.7, "resistivity_times_mean_free_path_along_worst_axis_1e-16_ohm_m2": 16.2}, "structure": {"cell": {"a": 4.754, "b": 4.339, "c": 8.261}, "sites": [["Mo", "4c", 0.1698, 0.25, 0.1557], ["Rh", "4c", 0.1589, 0.25, 0.8293], ["Rh", "4c", 0.1661, 0.25, 0.4929]], "relaxed_in": "r²SCAN", "starting_structure": "a calculated one from the Alexandria database"}, "ground_state": {"method": "r²SCAN", "program": "dft", "energy_above_hull_meV_per_atom": 0, "magnetic_order": "none"}, "notes_on_the_results": {"notes": ["The plasma frequency is 4.51 eV along a, 3.53 along c and 3.36 along b, with a root mean square of 3.83. On their own k-mesh, these sums have 0.68 states per eV and atom at the Fermi level.", "The resistivity times λ is 10.7 × 10⁻¹⁶ Ω m² along a, 14.5 along c and 16.2 along b, with a harmonic mean of 13.4."]}, "run_times": {"this_property": ["r²SCAN single point with band energies, 2 runs (12 atoms, 240 k-points): 21 s (bands at 210 k-points) and 28 s (bands at 90 k-points) on 4 vCPUs.", "r²SCAN single point with band energies, 3 runs (12 atoms, 240 k-points): from 12 s (bands at 539 k-points) to 32 s (bands at 320 k-points) on 16 vCPUs (AMD EPYC), summing to 60 s.", "BoltzTraP2, band interpolation and Boltzmann transport, 3 runs (12 atoms, 8 bands): from 4 s (90 irreducible k-points) to 5 s (539 irreducible k-points) on 4 vCPUs (AMD EPYC), summing to 14 s.", "Together these used 20 vCPU-minutes."]}}